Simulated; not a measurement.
{"formula": "SrRh3BAs", "space_group": "Cmcm", "property": "relaxed structure and formation energy", "method": {"name": "r²SCAN", "program": "dft", "known_error": "On alloys and other crystals with few anions or none in our tests, it missed measured formation enthalpies by 0.05 eV per atom and volumes by 1.5% on average. Its competing phases and elements may have used any of our builds. Put on one zero, their energies agreed within 0.13 meV per atom in nine of ten, but about one magnetic run in fifty ended in another state."}, "notes": ["A learned potential took the relaxation's first steps, and DFT finished it. No distortion of lower symmetry was looked for, except any that an order of spins or orbitals brings, so the crystal may be unstable against one.", "The hull is built from a list of measured and predicted phases of these elements, in the same method. Most of those were relaxed by a learned potential and then loosely by DFT, which in a few left the potential's cell as it was.", "In our tests the cohesive energies of 22 transition metals missed by 0.4 eV per atom on average, and a compound carries its elements' errors in proportion.", "The states at the Fermi level are averaged over about 0.1 eV.", "A label such as Rh1 counts that element's sites, in the structure's order.", "Our list of phases has no other structure of this formula, so none was compared."], "values": {"formation_energy_eV_per_atom": -0.605, "energy_above_hull_meV_per_atom": 89, "cohesive_energy_eV_per_atom": 5.13, "band_gap_eV": 0.0, "states_at_fermi_level_per_eV_per_atom": 0.33, "unenhanced_sommerfeld_coefficient_mJ_per_K2_per_mol_of_atoms": 0.78, "density_g_per_cm3": 7.81, "volume_Å3_per_atom": 17.07, "magnetic_order": "none", "dimensions_of_bonding": 3, "is_polar": false, "nearest_neighbours_Å": {"Rh–B": 2.02, "Rh–As": 2.36, "Sr–Rh": 2.97}, "neighbours": {"Sr": "4 Rh (2 at 2.97 and 2 at 2.99 Å), 4 As at 3.33 Å and 1 B at 3.38 Å [4 more B at 3.97 to 4.00 Å]", "Rh1": "1 B at 2.02 Å, 1 As at 2.36 Å (B–Rh–As 180°), 4 Sr (2 at 2.97 and 2 at 2.99 Å) and 4 Rh at 3.10 Å", "Rh2": "2 B at 2.06 Å (92° apart), 2 As at 2.50 Å and 6 Rh at 2.86 to 3.10 Å", "B": "5 Rh (1 at 2.02 and 4 at 2.06 Å) and 1 Sr at 3.38 Å", "As": "5 Rh (1 at 2.36 and 4 at 2.50 Å) and 4 Sr at 3.33 Å"}, "lowest_mixture_of_other_formulas": [{"formula": "Sr2Rh9B6", "space_group": "P6/mmm", "share_of_atoms": 0.472, "formation_energy_eV_per_atom": -0.567, "structure_is_by_analogy": true}, {"formula": "SrRhAs", "space_group": "P2_13", "share_of_atoms": 0.267, "formation_energy_eV_per_atom": -0.998, "structure_is_from": "OQMD"}, {"formula": "Sr2Rh12As7", "space_group": "P-3", "share_of_atoms": 0.233, "formation_energy_eV_per_atom": -0.686, "structure_is_by_analogy": true}, {"formula": "Rh", "share_of_atoms": 0.028}], "energy_above_that_mixture_meV_per_atom": 89}, "structure": {"cell": {"a": 5.784, "b": 12.199, "c": 5.808}, "sites": [["Sr", "4c", 0, 0.2485, 0.25], ["Rh", "4c", 0, 0.6915, 0.25], ["Rh", "8e", 0.2527, 0, 0], ["B", "4c", 0, 0.5257, 0.25], ["As", "4c", 0, 0.8846, 0.25]], "relaxed_in": "r²SCAN", "before_relaxation": {"source": "a calculated one from the Alexandria database", "space_group": "Cmcm", "cell": {"a": 5.834, "b": 12.264, "c": 5.863}, "sites": [["Sr", "4c", 0, 0.2482, 0.25], ["Rh", "4c", 0, 0.6894, 0.25], ["Rh", "8e", 0.2519, 0, 0], ["B", "4c", 0, 0.5232, 0.25], ["As", "4c", 0, 0.8833, 0.25]]}}, "notes_on_the_results": {"notes": ["Through its 4 As, Sr shares edges with 4 Sr, and corners with 4 Sr (Sr–As–Sr 120 to 122°). That count leaves out Rh and B.", "The formation energy is relative to fcc Sr (ferromagnetic in r²SCAN, unlike the real metal; the moments lower that metal by about 8 meV per Sr atom), fcc Rh, α-rhombohedral B and black As (not its usual form).", "No lower state came from starting with parallel spins."]}, "run_times": {"relaxation_and_ground_state": ["The learned potential PET-MAD, first guess at the structure, which DFT may not use (12 atoms): 14 s on 4 vCPUs (AMD EPYC).", "r²SCAN single point, 4 runs (12 atoms): from 9 s (144 k-points, light settings) to 35 s (144 k-points, spin-polarised, light settings) on 4 vCPUs (Intel Xeon), summing to 1.7 min.", "r²SCAN single point (12 atoms, 480 k-points): 19 s on 16 vCPUs (Intel Xeon).", "r²SCAN relaxation (12 atoms, 200 k-points, 6 steps): 17 s on 16 vCPUs (Intel Xeon).", "r²SCAN single point with band energies (12 atoms, 300 k-points, bands at 207 k-points): 26 s on 16 vCPUs (Intel Xeon).", "Together these used 24 vCPU-minutes."]}}